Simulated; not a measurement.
{"formula": "LaCu4", "space_group": "I-4m2", "property": "Bader charges", "method": {"name": "r²SCAN, with Bader's analysis of the density", "program": "our DFT code", "known_error": "In our tests on over 100 crystals, our DFT code's and VASP's mean charges of an element differed by 0.01 e in the median, and by about 0.3 e at most, in perchlorates, where our DFT code's match a calculation with all the electrons."}, "notes": ["Sites are numbered by element in the order of the structure's list, and are given only where an element's atoms differ by 0.05 e or more.", "A Bader charge is not an oxidation state: in a salt it's usually smaller, and in an alloy it also counts how the atoms share the space.", "Our own script averages the atoms' charges, and gives any maximum of the density on a bond between two like atoms of a non-metal or metalloid to those atoms.", "Electrons between the atoms, as in an electride, count as an atom's unless the density has a maximum there."], "values": {"mean_charges_e": {"La": 1.45, "Cu": -0.36}, "charges_of_unlike_sites_e": {"La1": 1.48, "La2": 1.43, "La3": 1.48, "La4": 1.43, "Cu1": -0.4, "Cu2": -0.3, "Cu3": -0.37, "Cu4": -0.38, "Cu5": -0.56, "Cu6": -0.36, "Cu7": -0.18, "Cu8": -0.36}, "mean_basin_volumes_Å3": {"La": 21.5, "Cu": 15.3}}, "structure": {"cell": {"a": 8.851, "c": 19.038}, "sites": [["La", "2a", 0, 0, 0], ["La", "4e", 0, 0, 0.2061], ["La", "4f", 0, 0.5, 0.0508], ["La", "8i", 0.2449, 0, 0.3742], ["Cu", "8g", 0.2461, 0.2461, 0], ["Cu", "8h", 0.2444, 0.7444, 0.25], ["Cu", "8i", 0.156, 0, 0.5411], ["Cu", "8i", 0.2577, 0, 0.6692], ["Cu", "8i", 0.2813, 0, 0.0814], ["Cu", "8i", 0.3433, 0, 0.2103], ["Cu", "8i", 0.3573, 0, 0.794], ["Cu", "16j", 0.1633, 0.2367, 0.1214]], "relaxed_in": "r²SCAN", "starting_structure": "a measured one from the Crystallography Open Database"}, "ground_state": {"method": "r²SCAN", "program": "our DFT code", "energy_above_hull_meV_per_atom": 8, "magnetic_order": "none"}, "run_times": {"this_property": ["Our DFT code, r²SCAN single point with Bader charges (45 atoms, 147 k-points): 3.2 min on 16 vCPUs (AMD EPYC)."]}}